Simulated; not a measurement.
{"material": "amorphous Ga₀.₆Ta₀.₄O₁.₉ on monolayer MoSe₂", "family": "amorphous insulators on monolayer channels", "design": {"channel": "MoSe2", "host": "Ga", "guest": "Ta", "share": 0.4, "nitrogen": 0}, "what": "one periodic stack of amorphous Ga₀.₆Ta₀.₄O₁.₉ and monolayer MoSe₂, with two interfaces", "formula": "Ga26Mo12Ta18H8O88Se24", "method": "A stack is periodic, with one perfect trigonal prismatic sheet of 12 formula units between the two faces of a film of the insulator. The film was melted and quenched alone by the learned potential PET-MAD, with every mass set to 25 u, and four hydrogens on each face, which extra anions balance (two H₂O in an oxide). Restraints kept it within 21 Å, the anions apart, and each hydrogen on an anion near its face. That potential, with D3's dispersion, laid the sheet on the film and set the stack's height. Then r²SCAN+rVV10 relaxed its atoms for up to about eight steps at Γ, and r²SCAN at one other k-point lined up the sheet and the film's middle by the potentials at their atoms. The insulator's edges are medians over 6 cells of the glass alone, which PET-MAD quenched and r²SCAN relaxed. They are from PBE0 with 1/ε∞ of exact exchange, in one snapshot of PET-MAD's zero-point and 300 K vibrations. The sheet is cut from the 2H crystal, as r²SCAN+rVV10 relaxes that. Its edges are the free sheet's in HSE06, each moved as spin–orbit coupling moves r²SCAN's. The code is our DFT code, but for the crystal, the spin–orbit shifts and the glass's ε∞, which are VASP's.", "check_against_measurements": {"summary": "This method failed its check, against 20 barriers for holes by photoemission on MoS₂ and WS₂ of one or more layers. A change of insulator was 1.31 eV off (root mean square), where 0.5 was allowed and predicting no change gives 1.28. The values were 1.0 eV off, and the worst, one each of TiO₂ and ZnO, 2.5 eV. Three changes of channel on silica were 0.95 eV off, against 0.57. Six conduction edges by internal photoemission were from 0.4 eV too low to 1.4 eV too high. These figures are from before hydrogen was tethered to the anions in the melt. The channel's gap, which the barrier for electrons subtracts, is unchecked, as are the density, the permittivity and the bonds.", "properties": {}}, "caveats": ["The barriers rest on the dipoles of the film's faces, which the potential and the assumed amount of hydrogen set, and the standard errors leave that out. The potential feels no long-range field, and nothing keeps a film unpolarised. So a stack's barriers are for the film's middle, between faces whose own can differ by 2 eV. An insulator that is grown on a sheet may meet it quite differently, and its screening of the sheet's gap isn't included.", "A stack has a gap if r²SCAN gives it over 0.3 eV at its one k-point. The others are averaged in, and the mean is unsound if they are the majority.", "By our own rule, a cell is partly crystallised if its cations' strongest Bragg peak is over half a perfect crystal's. Glassy ones have 0.15 to 0.4 of it, and some lie between.", "The hybrid's gaps of these glasses can miss those of real films by about 2 eV either way. Silica's is 9.9 eV against a measured 8.9 (Afanas'ev and Stesmans, 2000).", "The quick quench leaves defects in some films, such as molecules of water, or silicon with under four anions."], "this_stack": {"electron_barrier_ev": 0.691, "hole_barrier_ev": 3.401, "r2scan_gap_at_one_k_point_ev": 2.008}, "mean_of_all_stacks": {"electron_barrier_ev": 0.911, "hole_barrier_ev": 3.182, "percent_with_a_gap": 100.0}, "partly_crystallised": false, "strongest_bragg_peak_of_the_cations": 0.287, "closest_pair_across_without_hydrogen": {"atoms": "Se–O", "angstrom": 3.0}, "hydrogens_on_no_anion": 0, "oxygens_with_two_or_more_hydrogens": 2, "quench_ps": 14.1, "structure_from_learned_potential": {"lattice_angstrom": [[11.46, 0.0, 0.0], [-5.73, 9.924, 0.0], [0.0, 0.0, 28.208]], "sites_fractional": [["Mo", 0.1776, 0.6643, 0.0549], ["Se", 0.8452, 0.331, 0.9962], ["Se", 0.8442, 0.3318, 0.1134], ["Mo", 0.3449, 0.9976, 0.0552], ["Se", 0.0116, 0.6647, 0.9962], ["Se", 0.0107, 0.6643, 0.1134], ["Mo", 0.1782, 0.1646, 0.0552], ["Se", 0.845, 0.8312, 0.9958], ["Se", 0.8444, 0.8303, 0.1126], ["Mo", 0.3443, 0.4974, 0.0553], ["Se", 0.0119, 0.1649, 0.9963], ["Se", 0.0108, 0.1638, 0.1136], ["Mo", 0.511, 0.8315, 0.0548], ["Se", 0.1775, 0.497, 0.9968], ["Se", 0.1774, 0.4978, 0.1139], ["Mo", 0.5111, 0.3312, 0.055], ["Se", 0.1792, 0.9988, 0.9966], ["Se", 0.178, 0.9976, 0.1136], ["Mo", 0.6774, 0.6641, 0.0545], ["Se", 0.3442, 0.3313, 0.9964], ["Se", 0.3449, 0.3313, 0.114], ["Mo", 0.8447, 0.9979, 0.0546], ["Se", 0.5102, 0.6641, 0.9962], ["Se", 0.5115, 0.6653, 0.1132], ["Mo", 0.6783, 0.1647, 0.0549], ["Se", 0.3437, 0.8308, 0.9963], ["Se", 0.3445, 0.8307, 0.1136], ["Mo", 0.8445, 0.4978, 0.0546], ["Se", 0.5111, 0.1641, 0.9964], ["Se", 0.5117, 0.165, 0.1136], ["Mo", 0.0119, 0.8312, 0.0546], ["Se", 0.6774, 0.4974, 0.9958], ["Se", 0.6781, 0.4982, 0.1131], ["Mo", 0.0108, 0.3306, 0.0552], ["Se", 0.6779, 0.998, 0.9961], ["Se", 0.6779, 0.9977, 0.1133], ["O", 0.7149, 0.9143, 0.591], ["Ta", 0.5129, 0.5863, 0.4771], ["O", 0.2602, 0.231, 0.7865], ["O", 0.4474, 0.3999, 0.5259], ["O", 0.5496, 0.0479, 0.7875], ["O", 0.3739, 0.9147, 0.3792], ["Ta", 0.1801, 0.7983, 0.3548], ["O", 0.0292, 0.7447, 0.7164], ["Ga", 0.4617, 0.5376, 0.6709], ["O", 0.0734, 0.951, 0.8851], ["Ga", 0.222, 0.3112, 0.7298], ["Ga", 0.9252, 0.231, 0.6849], ["O", 0.8953, 0.0988, 0.6421], ["O", 0.8997, 0.3755, 0.5511], ["Ta", 0.6525, 0.8232, 0.3802], ["O", 0.7701, 0.7546, 0.3641], ["O", 0.4679, 0.7511, 0.3819], ["O", 0.0188, 0.1307, 0.8351], ["O", 0.2325, 0.186, 0.6909], ["O", 0.8519, 0.8413, 0.6854], ["Ga", 0.6601, 0.0322, 0.7419], ["O", 0.4527, 0.4835, 0.3301], ["O", 0.4332, 0.2337, 0.3546], ["O", 0.6173, 0.1943, 0.4007], ["Ga", 0.1859, 0.5222, 0.6475], ["Ga", 0.3591, 0.2078, 0.5274], ["Ga", 0.5148, 0.4089, 0.374], ["O", 0.1764, 0.0858, 0.5092], ["O", 0.21, 0.4396, 0.3837], ["O", 0.5276, 0.4669, 0.8227], ["O", 0.5627, 0.5541, 0.2127], ["O", 0.474, 0.4677, 0.6139], ["O", 0.3619, 0.7868, 0.7482], ["Ta", 0.0129, 0.325, 0.5053], ["O", 0.4849, 0.1501, 0.5376], ["Ta", 0.3345, 0.6434, 0.801], ["O", 0.963, 0.7161, 0.5228], ["O", 0.1895, 0.7049, 0.5202], ["O", 0.7895, 0.8555, 0.2212], ["O", 0.187, 0.3744, 0.5219], ["O", 0.7739, 0.9777, 0.7605], ["O", 0.2165, 0.7341, 0.3041], ["O", 0.1774, 0.2312, 0.3185], ["Ta", 0.367, 0.9339, 0.7898], ["Ga", 0.0896, 0.4829, 0.4048], ["O", 0.1465, 0.5598, 0.7838], ["Ga", 0.9439, 0.0869, 0.777], ["O", 0.3704, 0.6404, 0.4728], ["Ga", 0.4174, 0.8067, 0.6858], ["Ta", 0.3469, 0.3905, 0.8314], ["O", 0.816, 0.2847, 0.4728], ["O", 0.7799, 0.652, 0.2853], ["Ga", 0.3169, 0.6604, 0.5361], ["Ga", 0.3204, 0.4108, 0.5718], ["O", 0.2598, 0.5368, 0.5888], ["Ga", 0.7909, 0.1021, 0.585], ["O", 0.3115, 0.988, 0.731], ["Ga", 0.6152, 0.5208, 0.5708], ["O", 0.9697, 0.9563, 0.304], ["O", 0.9172, 0.3899, 0.3834], ["O", 0.4717, 0.4587, 0.4301], ["O", 0.0319, 0.2349, 0.7351], ["O", 0.6738, 0.0961, 0.5332], ["Ga", 0.08, 0.1081, 0.5591], ["O", 0.9921, 0.7003, 0.3552], ["O", 0.6677, 0.8583, 0.3113], ["O", 0.2401, 0.7021, 0.6617], ["Ga", 0.5967, 0.5955, 0.7729], ["O", 0.9533, 0.1651, 0.5507], ["Ta", 0.9208, 0.8086, 0.7391], ["O", 0.2715, 0.4476, 0.6805], ["O", 0.2735, 0.0048, 0.8229], ["Ta", 0.6977, 0.2823, 0.5256], ["O", 0.4943, 0.7147, 0.655], ["O", 0.4371, 0.9288, 0.4663], ["O", 0.7116, 0.4243, 0.5716], ["Ga", 0.6469, 0.2036, 0.6691], ["O", 0.4806, 0.1789, 0.6577], ["O", 0.5469, 0.5101, 0.7172], ["Ta", 0.43, 0.0991, 0.3926], ["O", 0.5127, 0.6945, 0.7845], ["O", 0.4343, 0.8348, 0.5665], ["O", 0.7675, 0.2038, 0.7145], ["O", 0.1838, 0.676, 0.4092], ["O", 0.7468, 0.7011, 0.5925], ["O", 0.8891, 0.5524, 0.4456], ["O", 0.1939, 0.9308, 0.6395], ["O", 0.7825, 0.687, 0.7763], ["O", 0.4882, 0.6402, 0.5463], ["Ta", 0.0592, 0.6741, 0.4747], ["O", 0.2261, 0.5123, 0.2828], ["Ga", 0.4875, 0.9814, 0.5258], ["O", 0.2198, 0.9887, 0.3509], ["O", 0.0539, 0.0409, 0.407], ["Ga", 0.1112, 0.0619, 0.3431], ["Ta", 0.1584, 0.087, 0.8375], ["O", 0.3465, 0.1234, 0.4451], ["Ga", 0.1099, 0.7541, 0.6586], ["O", 0.6981, 0.4623, 0.375], ["Ga", 0.8486, 0.9171, 0.6307], ["O", 0.1547, 0.6376, 0.9057], ["O", 0.2757, 0.24, 0.8756], ["O", 0.7612, 0.9937, 0.4048], ["Ga", 0.8152, 0.6248, 0.3479], ["O", 0.0283, 0.9717, 0.7725], ["O", 0.7426, 0.2185, 0.6137], ["O", 0.2978, 0.4545, 0.774], ["O", 0.3251, 0.534, 0.8573], ["O", 0.0708, 0.4919, 0.4699], ["Ga", 0.1601, 0.0139, 0.4499], ["O", 0.9958, 0.214, 0.4553], ["Ta", 0.8488, 0.7809, 0.5344], ["Ga", 0.5445, 0.7722, 0.5924], ["O", 0.1203, 0.8404, 0.4442], ["Ta", 0.3046, 0.0785, 0.678], ["O", 0.5554, 0.9819, 0.6862], ["O", 0.6443, 0.3507, 0.4768], ["O", 0.6297, 0.7354, 0.4431], ["O", 0.6854, 0.6203, 0.5095], ["O", 0.7516, 0.4016, 0.6669], ["Ta", 0.8634, 0.4392, 0.6168], ["Ga", 0.9096, 0.0369, 0.4402], ["O", 0.9863, 0.6215, 0.6204], ["Ga", 0.3772, 0.7787, 0.4298], ["O", 0.0004, 0.3982, 0.6515], ["Ta", 0.7724, 0.3695, 0.4209], ["O", 0.2506, 0.2224, 0.5833], ["O", 0.3394, 0.7948, 0.8351], ["O", 0.9663, 0.9332, 0.5817], ["Ta", 0.2684, 0.4168, 0.3258], ["Ta", 0.8008, 0.8252, 0.2867], ["O", 0.8816, 0.9137, 0.4886], ["H", 0.8318, 0.9329, 0.2009], ["H", 0.6106, 0.5441, 0.2391], ["H", 0.6207, 0.6458, 0.2028], ["H", 0.2251, 0.5994, 0.2857], ["H", 0.0947, 0.4672, 0.7741], ["H", 0.1018, 0.889, 0.8951], ["H", 0.1757, 0.5689, 0.8971], ["H", 0.2107, 0.7098, 0.8842]]}, "structure_after_r2scan": {"lattice_angstrom": [[11.46, 0.0, 0.0], [-5.73, 9.924, 0.0], [0.0, 0.0, 28.208]], "sites_fractional": [["Mo", 0.2239, 0.7155, 0.0482], ["Se", 0.8914, 0.3831, 0.9893], ["Se", 0.8913, 0.3823, 0.1072], ["Mo", 0.3914, 0.0488, 0.0485], ["Se", 0.0572, 0.7168, 0.9897], ["Se", 0.0581, 0.7161, 0.1074], ["Mo", 0.2245, 0.2158, 0.0483], ["Se", 0.8906, 0.8818, 0.9894], ["Se", 0.8921, 0.8835, 0.1067], ["Mo", 0.3909, 0.5488, 0.0486], ["Se", 0.0582, 0.2159, 0.9891], ["Se", 0.0574, 0.2155, 0.1071], ["Mo", 0.5575, 0.882, 0.0484], ["Se", 0.2246, 0.5489, 0.9894], ["Se", 0.2237, 0.5488, 0.1073], ["Mo", 0.5579, 0.3823, 0.0486], ["Se", 0.2253, 0.0496, 0.9896], ["Se", 0.225, 0.0495, 0.1074], ["Mo", 0.7243, 0.7154, 0.0486], ["Se", 0.3917, 0.3828, 0.9897], ["Se", 0.3908, 0.382, 0.1075], ["Mo", 0.8911, 0.0494, 0.048], ["Se", 0.5576, 0.7152, 0.9896], ["Se", 0.5575, 0.7153, 0.1075], ["Mo", 0.7246, 0.2158, 0.0483], ["Se", 0.3906, 0.8818, 0.9892], ["Se", 0.3906, 0.8817, 0.1072], ["Mo", 0.8912, 0.5494, 0.0485], ["Se", 0.5577, 0.2157, 0.9895], ["Se", 0.5581, 0.2153, 0.1073], ["Mo", 0.0583, 0.8831, 0.0485], ["Se", 0.7244, 0.549, 0.9896], ["Se", 0.7246, 0.5489, 0.1076], ["Mo", 0.0578, 0.3822, 0.0482], ["Se", 0.7238, 0.0487, 0.9893], ["Se", 0.7245, 0.049, 0.1071], ["O", 0.7029, 0.9015, 0.5944], ["Ta", 0.5094, 0.5832, 0.4795], ["O", 0.2398, 0.2264, 0.7913], ["O", 0.4353, 0.3754, 0.531], ["O", 0.5377, 0.047, 0.7855], ["O", 0.3519, 0.9207, 0.3812], ["Ta", 0.1642, 0.7849, 0.3542], ["O", 0.0156, 0.7331, 0.7193], ["Ga", 0.4467, 0.5278, 0.6733], ["O", 0.0641, 0.9341, 0.885], ["Ga", 0.2101, 0.3084, 0.7337], ["Ga", 0.9147, 0.2244, 0.6863], ["O", 0.8844, 0.0894, 0.6441], ["O", 0.8938, 0.3641, 0.5521], ["Ta", 0.6403, 0.8017, 0.3788], ["O", 0.7211, 0.6957, 0.3732], ["O", 0.4587, 0.753, 0.3839], ["O", 0.0013, 0.1155, 0.8374], ["O", 0.2391, 0.1918, 0.6979], ["O", 0.8353, 0.8268, 0.6876], ["Ga", 0.6487, 0.0278, 0.7415], ["O", 0.4339, 0.4352, 0.3325], ["O", 0.4291, 0.2018, 0.3742], ["O", 0.6408, 0.1682, 0.3994], ["Ga", 0.1732, 0.5152, 0.6486], ["Ga", 0.3675, 0.1938, 0.5176], ["Ga", 0.5079, 0.3849, 0.3804], ["O", 0.1715, 0.0814, 0.5155], ["O", 0.2115, 0.4275, 0.3875], ["O", 0.5089, 0.4595, 0.8255], ["O", 0.586, 0.608, 0.2358], ["O", 0.4606, 0.4556, 0.6169], ["O", 0.3525, 0.7818, 0.7478], ["Ta", 0.0072, 0.3085, 0.5067], ["O", 0.482, 0.133, 0.5414], ["Ta", 0.3237, 0.6413, 0.8034], ["O", 0.9535, 0.7034, 0.5254], ["O", 0.1824, 0.698, 0.5219], ["O", 0.7902, 0.8449, 0.2153], ["O", 0.1814, 0.3556, 0.5237], ["O", 0.7608, 0.9721, 0.7607], ["O", 0.2022, 0.703, 0.3091], ["O", 0.1468, 0.2002, 0.3221], ["Ta", 0.3558, 0.9318, 0.7873], ["Ga", 0.0979, 0.48, 0.4084], ["O", 0.1382, 0.562, 0.7828], ["Ga", 0.931, 0.0763, 0.7785], ["O", 0.3569, 0.6293, 0.4763], ["Ga", 0.4037, 0.8008, 0.6853], ["Ta", 0.3294, 0.385, 0.8357], ["O", 0.8149, 0.2703, 0.4747], ["O", 0.7829, 0.6299, 0.2886], ["Ga", 0.3017, 0.6426, 0.5391], ["Ga", 0.3026, 0.3835, 0.5765], ["O", 0.2464, 0.5213, 0.5902], ["Ga", 0.7816, 0.089, 0.5867], ["O", 0.3047, 0.982, 0.7259], ["Ga", 0.5992, 0.5021, 0.5725], ["O", 0.9147, 0.9193, 0.3079], ["O", 0.9266, 0.3844, 0.3852], ["O", 0.4715, 0.4533, 0.4334], ["O", 0.019, 0.2265, 0.7368], ["O", 0.6689, 0.0786, 0.5326], ["Ga", 0.0698, 0.096, 0.5647], ["O", 0.978, 0.6725, 0.3645], ["O", 0.6344, 0.8078, 0.3097], ["O", 0.2263, 0.6967, 0.6607], ["Ga", 0.5819, 0.5884, 0.7762], ["O", 0.9412, 0.1504, 0.5517], ["Ta", 0.9051, 0.7959, 0.7414], ["O", 0.2578, 0.4442, 0.6838], ["O", 0.2604, 0.0028, 0.8188], ["Ta", 0.6923, 0.2638, 0.5261], ["O", 0.4785, 0.7039, 0.656], ["O", 0.4411, 0.9305, 0.4655], ["O", 0.7028, 0.4115, 0.5684], ["Ga", 0.6291, 0.1879, 0.6664], ["O", 0.4631, 0.1606, 0.6517], ["O", 0.5358, 0.5063, 0.7197], ["Ta", 0.4544, 0.0831, 0.4114], ["O", 0.5022, 0.6911, 0.7876], ["O", 0.4256, 0.8191, 0.5665], ["O", 0.7541, 0.1964, 0.7126], ["O", 0.1809, 0.6708, 0.4143], ["O", 0.7299, 0.6816, 0.5928], ["O", 0.8766, 0.528, 0.4521], ["O", 0.1629, 0.9211, 0.6408], ["O", 0.7674, 0.6774, 0.7796], ["O", 0.4809, 0.6248, 0.548], ["Ta", 0.0497, 0.6612, 0.4768], ["O", 0.219, 0.4853, 0.2859], ["Ga", 0.4814, 0.9686, 0.5287], ["O", 0.1661, 0.94, 0.3314], ["O", 0.0507, 0.0236, 0.4085], ["Ga", 0.0721, 0.0242, 0.3413], ["Ta", 0.1452, 0.0781, 0.841], ["O", 0.3404, 0.1077, 0.4576], ["Ga", 0.0933, 0.7468, 0.6607], ["O", 0.6911, 0.4339, 0.3776], ["Ga", 0.8376, 0.9083, 0.634], ["O", 0.1128, 0.645, 0.8934], ["O", 0.2599, 0.231, 0.879], ["O", 0.7681, 0.9737, 0.3981], ["Ga", 0.8047, 0.605, 0.3515], ["O", 0.0124, 0.9619, 0.7728], ["O", 0.7284, 0.2059, 0.6112], ["O", 0.2867, 0.4515, 0.7772], ["O", 0.3102, 0.5331, 0.8595], ["O", 0.0681, 0.4802, 0.4732], ["Ga", 0.1502, 0.0028, 0.4561], ["O", 0.9895, 0.1966, 0.4568], ["Ta", 0.8387, 0.7673, 0.5363], ["Ga", 0.5355, 0.7558, 0.5939], ["O", 0.1101, 0.8301, 0.4477], ["Ta", 0.2893, 0.0749, 0.6748], ["O", 0.5458, 0.975, 0.6847], ["O", 0.6182, 0.3015, 0.473], ["O", 0.6119, 0.7403, 0.4485], ["O", 0.6766, 0.607, 0.5089], ["O", 0.7326, 0.3859, 0.6641], ["Ta", 0.8515, 0.429, 0.6162], ["Ga", 0.9036, 0.0205, 0.44], ["O", 0.9711, 0.6112, 0.6225], ["Ga", 0.3678, 0.764, 0.4343], ["O", 0.9878, 0.3888, 0.6518], ["Ta", 0.7758, 0.3516, 0.4201], ["O", 0.2153, 0.208, 0.5994], ["O", 0.3312, 0.7974, 0.8343], ["O", 0.9484, 0.9181, 0.5836], ["Ta", 0.2528, 0.3849, 0.3295], ["Ta", 0.7652, 0.7823, 0.2785], ["O", 0.876, 0.8988, 0.489], ["H", 0.8621, 0.924, 0.2006], ["H", 0.6007, 0.5321, 0.2346], ["H", 0.5792, 0.6313, 0.2034], ["H", 0.2156, 0.5707, 0.2902], ["H", 0.0793, 0.4671, 0.778], ["H", 0.0696, 0.8577, 0.8965], ["H", 0.1301, 0.5711, 0.8959], ["H", 0.1933, 0.7149, 0.8781]]}, "definitions": "The barrier for holes is the channel's valence edge less the insulator's, and that for electrons is the insulator's conduction edge less the channel's. By our own rule, the glass's valence edge passes over one filled level for every 20 anions, which in oxides usually puts it 0.2 to 0.7 eV under the highest, and with nitrogen can put it further. Its conduction edge passes over up to as many empty levels that are spread over fewer than ten atoms.", "run_times": ["r²SCAN and HSE06 on the channel in our DFT code, 2 runs (3 to 12 atoms): 10 to 58 s each on 16 vCPUs (AMD EPYC).", "melt, quench and vibrations of the glass with PET-MAD, 6 runs (110 atoms): 1,133 to 1,298 s each on 4 vCPUs (Intel Xeon).", "r²SCAN relaxation of the glass in our DFT code, 6 runs (110 atoms): 248 to 396 s each on 16 vCPUs (AMD EPYC, Intel Xeon).", "levels of the glass in our DFT code, once with HSE06 and twice with dielectric-dependent PBE0, 6 runs (110 atoms): 344 to 570 s each on 16 vCPUs (AMD EPYC).", "melt and quench of the film with PET-MAD, 16 runs (140 atoms): 1,173 to 3,253 s each on 4 vCPUs (AMD EPYC, Intel Xeon).", "relaxation of the sheet on the film with PET-MAD and D3, 16 runs (176 atoms): 311 to 1,115 s each on 4 vCPUs (AMD EPYC, Intel Xeon).", "r²SCAN+rVV10 relaxation of the stack in our DFT code, 16 runs (176 atoms): 82 to 268 s each on 16 vCPUs (AMD EPYC, Intel Xeon)."]}